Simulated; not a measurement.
{"formula": "Fe3SnGe2", "space_group": "P6/mmm", "property": "vacancy", "of": {"defect": "Fe vacancy", "charge": 0}, "method": {"name": "r²SCAN supercell, relaxed in a fixed cell", "program": "dft", "known_error": "In 25 pure metals the vacancy's energy was 0.3 eV from the measured one on average and up to 1.1 eV off; no alloy or metallic compound was checked, and of magnetic compounds only two oxides, whose O vacancies were 0.3 and 0.9 eV too high."}, "notes": ["It is in an antiferromagnetic supercell of 48 atoms that repeats every 9.6 Å.", "In the compound the chemical potential of Fe is at most its element's, and wherever it is lower, the vacancy costs less by as much.", "The values leave out spin–orbit coupling.", "The remaining notes are on the crystal's structure and ground state.", "r²SCAN puts the magnetic metals Cr, Fe and Co too low in energy beside many of their compounds, so one that has been made can seem unstable, most of all where that element is among its competing phases. r²SCAN puts grey tin, the reference for Sn, about 0.1 eV per atom too far below white tin, the metal (against the real difference in Mehl et al., arXiv:2010.07168). So a metal's formation energy can be about 0.1 eV too high for each Sn atom, as our fit to measured intermetallics also finds, with a wide scatter. That changes its energy above the hull only where elemental Sn is a competing phase.", "r²SCAN can give a metal moments that are too large, or that the real one lacks, and can choose the wrong order."], "values": {"formation_energy_with_its_atom_put_in_its_element_eV": 0.67, "the_same_with_no_atom_moved_eV": 0.89, "element_as": "ferromagnetic bcc Fe (space group Im-3m)", "change_of_net_moment_muB": 2.8}, "structure": {"cell": {"a": 5.203, "c": 4.011}, "sites": [["Fe", "3f", 0.5, 0, 0], ["Sn", "1a", 0, 0, 0], ["Ge", "2d", "1/3", "2/3", 0.5]], "relaxed_in": "r²SCAN", "starting_structure": "a calculated one from the Open Quantum Materials Database"}, "ground_state": {"method": "r²SCAN", "program": "dft", "energy_above_hull_meV_per_atom": 95, "magnetic_order": "antiferromagnetic"}, "notes_on_the_results": {"notes": ["Relaxing moves the nearest atoms: 4 Ge by 0.05 Å inwards; 4 Fe by 0.04 Å outwards; 2 Sn by 0.17 Å inwards.", "A learned potential (PET-OMat) gave DFT its first guess, and found no other low minimum by pushing the atoms around this vacancy."]}, "run_times": {"this_property": ["The learned potential PET-OMat, relaxations of a supercell with a vacancy (47 atoms, 1 defect position): 17 s on 16 vCPUs (AMD EPYC).", "r²SCAN relaxation in a fixed cell, 2 runs (3×3×3 k-mesh, spin-polarised, 4 steps): 56 s (48 atoms) and 72 s (47 atoms) on 16 vCPUs (Intel Xeon).", "r²SCAN single point, 3 runs (spin-polarised): from 45 s (47 atoms, 3×3×3 k-mesh) to 4.7 min (47 atoms, 6×6×6 k-mesh) on 16 vCPUs (Intel Xeon), summing to 6.2 min.", "r²SCAN single point (12 atoms, 108 k-points, spin-polarised): 15 s on 4 vCPUs (Intel Xeon).", "Together these used 2.3 vCPU-hours.", "Its runs, timed or not, include those on the perfect crystal, but not any shared ones behind its element's energy."]}}